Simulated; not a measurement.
{"formula": "Ag2PbOsCl8", "space_group": "P2/m", "property": "band gap", "method": {"name": "HSE06, without phonons or spin–orbit coupling", "program": "dft", "known_error": "In our one test on a magnet of a 4d or 5d metal HSE06's gap was about 2 eV wider than the measured one, and in 44 magnetic insulators of 3d metals it missed by 0.7 eV on average."}, "notes": ["Whether the gap is direct is judged in the zone of the magnetic cell, which is twice as large as the crystal's primitive cell and folds its bands.", "Spin–orbit coupling, which is left out, may narrow or close this gap.", "In our tests on 186 insulators with lead, it took 0.3 eV off the gap in the median, and up to 1.4.", "HSE06 with spin–orbit coupling isn't set up here for magnets.", "The remaining notes are on the crystal's structure and ground state.", "Without a U, r²SCAN+rVV10 can turn an insulating oxide or halide with moments into a metal.", "The magnetic orders were compared without spin–orbit coupling, which is strong on Os, and can change which is lowest.", "r²SCAN+rVV10 can give a metal moments that are too large, or that the real one lacks, and can choose the wrong order."], "values": {"band_gap_eV": 0.84, "gap_type": "indirect", "least_direct_gap_eV": 0.94, "band_gap_with_spin_orbit_eV": null}, "structure": {"cell": {"a": 5.824, "b": 8.133, "c": 6.61, "beta": 111.2}, "sites": [["Ag", "2i", 0, 0.2388, 0], ["Pb", "1c", 0, 0, 0.5], ["Os", "1f", 0, 0.5, 0.5], ["Cl", "2m", 0.2832, 0, 0.2242], ["Cl", "2n", 0.2116, 0.5, 0.2636], ["Cl", "4o", 0.2615, 0.2959, 0.7134]], "relaxed_in": "r²SCAN+rVV10", "starting_structure": "a calculated one from the Alexandria database"}, "ground_state": {"method": "r²SCAN+rVV10", "program": "dft", "energy_above_hull_meV_per_atom": 46, "band_gap_eV": 0.0, "band_gap_with_spin_orbit_eV": 0.0, "magnetic_order": "antiferromagnetic"}, "notes_on_the_results": {"notes": ["The structure was relaxed as a metal's, since r²SCAN+rVV10 leaves it no gap.", "The remaining notes are on the crystal's structure and ground state.", "The crystal's relaxation began in space group P-1 with 12 atoms in the primitive cell, and ended within 0.03 Å of the higher symmetry of space group P2/m.", "Spin–orbit coupling takes the ground state's density of states at the Fermi level from 0.24 to 0.33 per eV per atom."]}, "run_times": {"this_property": ["HSE06 single point with band energies, 3 runs (24 atoms, 30 k-points, spin-polarised): from 1.7 min to 2.8 min (both of those: bands at 12 k-points) on 32 vCPUs (Intel Xeon), summing to 6.3 min.", "PBEsol+U single point, 2 runs (24 atoms, 4 k-points, spin-polarised): 4 to 6 s each on 4 vCPUs (AMD EPYC).", "PBEsol+U search for the lowest filling of the orbitals (24 atoms, 4 k-points, spin-polarised, light settings): 91 s on 4 vCPUs (AMD EPYC).", "Together these used 3.5 vCPU-hours."]}}